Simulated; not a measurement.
{"formula": "YbPdIn2", "space_group": "Cmcm", "property": "surface energy and work function", "of": {"face": "(0 1 0)", "termination": "Yb, with 2 In at 0.77 Å beneath it as cut"}, "method": {"name": "r²SCAN on a slab", "program": "dft", "known_error": "In our r²SCAN tests, work functions were 0.2 eV too low on average and up to 0.7 (37 faces of 16 crystals), and five elements' mean surface energies within 21% of measurement; compounds' are untested."}, "notes": ["The surface stress is rough: in our test on one face of a metal, it went from 0.8 to 1.9 N/m with the mesh and the thickness.", "The cut breaks 23.2 Yb–In (3.47 Å), 5.8 In–In (3.05 Å) and 5.8 Yb–Pd (2.94 Å) bonds per nm², for the two new faces together.", "The slab is bare and stoichiometric. A learned potential (PET-OMat) chose its cut and starting positions, from which r²SCAN relaxed it. A reconstruction may have been missed, and no other thickness was tried.", "The values leave out spin–orbit coupling.", "The remaining notes are on the crystal's structure and ground state.", "r²SCAN binds trivalent Yb too weakly, by about 0.6 eV for each Yb atom beyond its usual error, and divalent YbCl₂ by 0.4, in our tests against measurement. It also puts Yb's filled 4f levels too high, which narrows the gap of a compound of divalent Yb or closes it."], "caution": "The crystal's structure or ground state is in some doubt; see the notes after the results.", "values": {"surface_energy_J_per_m2": 0.84, "work_function_eV": 3.21, "tensile_surface_stress_averaged_over_directions_N_per_m": 0.5, "outer_atoms_move_out_from_slab_middle_A": {"Yb": -0.21}}, "structure": {"cell": {"a": 4.442, "b": 10.342, "c": 7.767}, "sites": [["Yb", "4c", 0, 0.0681, 0.25], ["Pd", "4c", 0, 0.784, 0.25], ["In", "8f", 0, 0.3576, 0.0519]], "relaxed_in": "r²SCAN", "starting_structure": "a calculated one from the Materials Project", "slab": {"atoms": 24, "thickness_A": 15.5, "surface_cell": {"a": 4.44, "b": 7.77, "gamma": 90.0}}}, "ground_state": {"method": "r²SCAN", "program": "dft", "energy_above_hull_meV_per_atom": 0, "magnetic_order": "none"}, "notes_on_the_results": {"notes": ["Another cut of this face gives 1.03 J/m².", "The remaining notes are on the crystal's structure and ground state.", "Learned potentials relaxed some other structures of this formula and put them higher, and DFT didn't calculate them, so one may still be lower.", "Spin–orbit coupling takes the ground state's density of states at the Fermi level from 0.73 to 1.71 per eV per atom. So large a change may come from a sharp peak, and is then unreliable."]}, "run_times": {"this_property": ["The learned potential PET-OMat, first guess at the structure, which DFT may not use (8 atoms): 8 s on 4 vCPUs (AMD EPYC).", "The learned potential PET-OMat, screening and relaxations of candidate slabs, 4 runs (at most 112 atoms): from 29 s (1 face) to 3.0 min (14 faces) on 16 vCPUs (AMD EPYC), summing to 4.8 min.", "r²SCAN relaxation in a fixed cell, 4 runs (cell with vacuum): from 28 s (16 atoms, 81 k-points, 4 steps) to 55 s (40 atoms, 20 k-points, 5 steps) on 16 vCPUs (AMD EPYC), summing to 2.4 min.", "r²SCAN single point, 7 runs: from 15 s (8 atoms, 1,183 k-points) to 61 s (40 atoms, 42 k-points, cell with vacuum) on 16 vCPUs (AMD EPYC), summing to 3.5 min.", "Together these used 2.9 vCPU-hours.", "These runs were for 4 cuts of its faces together."]}}